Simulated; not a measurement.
{"formula": "Sc2Rh4Pd2B", "space_group": "I4/mmm", "property": "electric field gradients and quadrupole couplings", "method": {"name": "r²SCAN", "program": "our DFT code", "known_error": "In our tests on 74 crystals, none a known magnet or with a U, 83 quadrupole couplings lay typically 10% from the measured ones, but small ones can be far off, and in four salts with nearly degenerate d orbitals Fe's Mössbauer splittings were mostly 1.6 to 3 times too large."}, "notes": ["The gradients are for atoms at rest. Vzz is the tensor's principal value of largest size. A coupling is the size of eQVzz/h, for the isotope's tabulated quadrupole moment Q (Stone, IAEA, INDC(NDS)-0833, 2021).", "The gradient at Pd is what is left of large parts that cancel. In our repeats of gradients over 0.3 × 10²¹ V/m² that passed our other checks, our DFT code's and VASP's sizes differed by over a quarter at 3 of 36 sites of Pd and 12 of 55 of Pt.", "The gradients are those of the magnetic state, whose order, uneven filling of the orbitals or slight distortion can give a site a gradient or an asymmetry that the structure's symmetry forbids. Where it makes a site's atoms differ, the largest is given. An NQR line leaves out the hyperfine field of that order, which would split it."], "caution": "Some of these results are doubtful; see the notes after them.", "structure": {"cell": {"a": 5.677, "c": 8.003}, "sites": [["Sc", "4d", 0, 0.5, 0.25], ["Rh", "8h", 0.2561, 0.2561, 0], ["Pd", "4e", 0, 0, 0.2606], ["B", "2a", 0, 0, 0]], "relaxed_in": "r²SCAN", "starting_structure": "a calculated one from the Alexandria database"}, "values": {"sites": {"Sc": {"Vzz_1e21_V_per_m2": -0.54, "asymmetry": 0.0, "isotope": "45Sc", "quadrupole_coupling_size_MHz": 2.9, "highest_NQR_line_MHz": 0.621}, "Rh": {"Vzz_1e21_V_per_m2": -3.97, "asymmetry": 0.38}, "Pd": {"Vzz_1e21_V_per_m2": -4.33, "asymmetry": 0.0, "isotope": "105Pd", "quadrupole_coupling_size_MHz": 69.1, "highest_NQR_line_MHz": 20.7}, "B": {"Vzz_1e21_V_per_m2": 0.57, "asymmetry": 0.0, "Vzz_axis": "along c (towards a neighbouring Pd)", "isotope": "11B", "quadrupole_coupling_size_MHz": 0.564, "highest_NQR_line_MHz": 0.282}}}, "ground_state": {"method": "r²SCAN", "program": "our DFT code", "energy_above_hull_meV_per_atom": 23, "magnetic_order": "ferromagnetic", "kind_of_order_is_decided_in_this_method": false}, "notes_on_the_results": {"notes": ["By Löwdin's projections, B's p orbital along the axis of Vzz holds 0.85 electrons, and the two across it 0.87 each on average. These counts move charge from anions to cations, so they compare only between sites with like neighbours, and to about 0.03 electron. In our tests an imbalance of under 0.2 electron followed the gradient poorly.", "At Sc, Rh and Pd, a coarser mesh of k-points may change the gradient by up to a quarter, or by 0.04 × 10²¹ V/m² where it is small.", "The remaining notes are on the crystal's structure and ground state.", "The magnetic order is undecided, since the lowest states are too close to rank with confidence. DFT often gives a metal weak moments that the real one lacks, so this one's may not be real."]}, "run_times": {"this_property": ["Our DFT code, r²SCAN single point with electric field gradients, 2 runs (9 atoms, spin-polarised): 41 s (11×11×11 k-mesh) and 71 s (15×15×15 k-mesh) on 16 vCPUs (AMD EPYC).", "Our DFT code, r²SCAN single point (9 atoms, 9×9×9 k-mesh, spin-polarised): 81 s on 4 vCPUs (AMD EPYC).", "Together these used 35 vCPU-minutes."]}}